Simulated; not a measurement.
{"property": "migration barrier, by several methods", "host": "ZnTe", "host_structure": "zinc-blende", "defect": "interstitial Li", "charge": 1, "unpaired_electrons": 0, "definition": "The highest point of the lowest path that was found on which the guest can travel without end in at least one direction, counted from the defect's lowest form (a form is a relaxed local minimum), at a fixed charge and spin. As for diffusion in equilibrium, the path needn't pass through that form, though a guest that starts there has to get out of it first. The guest may take a host atom's site while that atom stays beside it (within 3.3 Å for the lowest form, unless the path has a lower one, and about 4.7 Å on the way, or 0.3 Å more in the larger cell). It leaves out the energy to form the defect, and any trapping at others. That path is r²SCAN's, for travel in all three dimensions. Only this charge was tried. It needn't be the stable one at a given Fermi level.", "in_every_method": "The structures are r²SCAN's, in fixed supercells on the host's r²SCAN lattice, and the other methods' values are at those. A method shares the doubts of those that it builds on. There is no zero-point, thermal or spin–orbit term, and the two functionals have no added dispersion term. The values are for supercells with no spin polarisation, and a state with opposite moments on two parts of the defect can be lower. A charged cell has a uniform background, and no correction, which would nearly cancel in a barrier.", "check_against_measurements": "Only the two functionals were set against measurements of anything like this defect. The search can miss a lower form or path, which no later method would mend, and a measured barrier can include trapping or be along a harder direction.", "methods": [{"method": "r²SCAN", "program": "dft", "how": "Plane-wave PAW DFT, on the host's r²SCAN lattice, with the supercell fixed and all atoms free. Forms were relaxed from many starts and joined by climbing-image elastic bands, in r²SCAN at 420 eV, in 64 sites with 2×2×2 k-points. The search then went on from its low forms and hops in 128 sites with one mean-value k-point. In all it took 45 relaxations and 10 bands in r²SCAN. r²SCAN's barrier is from single points on the deciding structures, at 520 eV with 2×2×2 k-points. Those runs were made earlier, and aren't among the times below.", "known_error": "It missed 10 loosely measured barriers of interstitials, most in nitrides, by 0.43 eV on average (at worst 1.15 too low).", "barrier_eV": 0.35}, {"method": "HSE06", "program": "dft", "how": "r²SCAN's value, plus the change from r²SCAN to HSE06 in self-consistent single points, in 64 sites at 520 eV with 2×2×2 k-points.", "known_error": "With its own structures it did about as well as r²SCAN on those.", "barrier_eV": 0.34}, {"method": "RPA+ on r²SCAN's orbitals", "program": "dft", "how": "r²SCAN's value, plus the change from r²SCAN to exact exchange with random-phase correlation and a local short-range correction, evaluated once on r²SCAN's orbitals. That is for the whole cell of 64 sites at 500 eV, without the cores' correlation, at the one k-point (½, ½, 0).", "known_error": "It wasn't checked on this sort of defect, and was no nearer than r²SCAN to other guests' measured barriers. Another k-point moved its change by up to 0.24 eV in a test with a small gap, and by 0.03 or less in four others.", "barrier_eV": 0.33, "each_run_with_its_scf": ["42.6 minutes on 32 vCPUs, with 29 GiB", "35.7 minutes on 32 vCPUs, with 29 GiB"]}, {"method": "RPA+ on HSE06's orbitals", "program": "dft", "how": "HSE06's value, plus the change from HSE06 to exact exchange with random-phase correlation and a local short-range correction, evaluated once on HSE06's orbitals. That is for the whole cell of 64 sites at 500 eV, without the cores' correlation, at the one k-point (½, ½, 0).", "known_error": "It wasn't checked on this sort of defect, and was no nearer than r²SCAN to other guests' measured barriers. Other k-points moved its change by up to 0.05 eV in five hops in Si and Ge.", "barrier_eV": 0.34, "each_run_with_its_scf": ["44.8 minutes on 32 vCPUs, with 38 GiB", "48.3 minutes on 32 vCPUs, with 38 GiB"]}, {"method": "CCSD(T) embedded in RPA+", "program": "dft", "how": "The value in RPA+ on HSE06's orbitals, plus the change when coupled cluster with singles, doubles and perturbative triples replaces it for a region around the defect, in the same cell and at the same k-point. It keeps about 8 to 11 virtual natural orbitals for each occupied one, with an MP2 correction for more. The rest of the crystal stays in RPA+.", "known_error": "It wasn't checked on this sort of defect, and was no nearer than r²SCAN to other guests' measured barriers. A larger region or more virtual orbitals moved it by up to 0.03 eV in five simple closed-shell hops.", "why_null": "It wasn't run, since a region of whole shells, with all the nearest neighbours of the atoms that change, would have over about 48 occupied orbitals, the limit that was set for these machines' memory.", "barrier_eV": null}], "structures": {"about": "r²SCAN's places in the smaller cell, in Å, of the atoms near the change, at the minimum and then at the saddle, where like atoms are paired by nearness. The saddle needn't lie beside the minimum, so the arrows needn't show a single hop, and an atom's periodic image may be nearer to the guest than the place that is shown.", "unit_cell_ang": [[6.114, 0.0, 0.0], [0.0, 6.114, 0.0], [0.0, 0.0, 6.114]], "supercell_ang": [[0.0, 0.0, 12.228], [12.228, 0.0, 0.0], [0.0, 12.228, 0.0]], "atoms": ["Li 0.00 0.00 0.00 → -0.82 -0.82 0.82", "Te 0.01 -0.01 3.05 → 0.04 0.04 3.12", "Te -3.04 0.00 0.00 → -3.12 0.04 -0.04", "Te 0.00 -3.05 0.00 → 0.04 -3.12 -0.04", "Zn -1.60 -1.60 -1.60 → -1.58 -1.58 -1.65", "Zn 1.61 -1.60 1.59 → 1.65 -1.58 1.58", "Zn -1.60 1.60 1.61 → -1.58 1.65 1.58", "Zn 1.59 1.60 -1.61 → 1.52 1.52 -1.52", "Te 0.00 3.04 0.00 → 0.00 3.06 0.01", "Te 0.00 0.00 -3.05 → 0.00 -0.01 -3.06", "Te 3.05 0.00 -0.01 → 3.06 -0.01 0.01"]}, "run_times": ["r²SCAN single point, in the DFT code, 2 runs (65 atoms): 31 to 34 s each on 16 vCPUs (AMD EPYC).", "HSE06 single point, in the DFT code, 2 runs (65 atoms): 233 to 297 s each on 16 vCPUs (AMD EPYC).", "RPA+ single point on r²SCAN's orbitals, in the DFT code, 2 runs (65 atoms): 2,143 to 2,557 s each on 32 vCPUs (AMD EPYC).", "RPA+ single point on HSE06's orbitals, in the DFT code, 2 runs (65 atoms): 2,687 to 2,900 s each on 32 vCPUs (AMD EPYC)."]}